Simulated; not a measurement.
{"formula": "CsHF2", "space_group": "I4/mcm", "property": "lattice thermal conductivity", "of": {"temperature_K": 300}, "method": {"name": "the phonons' Boltzmann equation with three-phonon, four-phonon and isotope scattering, and wave-like tunnelling between branches, on forces from r²SCAN", "program": "The DFT code, phono3py 4.13 and FourPhonon 1.3, with our own scripts for the force constants", "known_error": "In our tests near 300 K, some in PBEsol, crystals that were too anharmonic for this method or had imaginary modes came out at 0.3 to 4 times the measured value."}, "notes": ["The crystal is taken as perfectly ordered, and any mixing of its elements on one kind of site, as in a solid solution, would usually lower the conductivity, and greatly if their masses differ widely.", "Wavevectors q are in the reciprocal axes of the conventional cell.", "The remaining notes are on the crystal's structure and ground state.", "The gap of a halide in r²SCAN is typically 25 to 35% too narrow, by our tests."], "caution": "Some of these results are doubtful; see the notes after them.", "values": {"conductivity_W_per_m_K": null}, "structure": {"cell": {"a": 6.116, "c": 7.815}, "sites": [["Cs", "4a", 0, 0, 0.25], ["H", "4d", 0, 0.5, 0], ["F", "8h", 0.1316, 0.6316, 0]], "relaxed_in": "r²SCAN", "starting_structure": "a calculated one from the Materials Project"}, "ground_state": {"method": "r²SCAN", "program": "dft", "energy_above_hull_meV_per_atom": 0, "magnetic_order": "none"}, "notes_on_the_results": {"notes": ["The conductivity isn't settled, since at 300 K the calculated widths of its phonons are on average 37.2% of their frequencies, counting none as over 100%, and we trust this perturbation theory only up to 8%. Without four-phonon scattering, whose calculated rates are unsure once they are so high, the mean width would be 12.6%. The fitted force constants give no imaginary phonon.", "The solution itself came to 0.60 W/(m K), as a mean over directions. That and the figures below may be far off, and count as no values. In our tests, crystals that were too anharmonic mostly came out at 0.4 to 0.9 times their measured conductivities, but CuI at 4 times. The force constants were fitted to the forces in 90 randomly displaced supercells, with Born charges found by perturbation theory with r²SCAN.", "By direction, the solution came to 0.69 W/(m K) in the plane of a and b, and 0.44 along c.", "The heat capacity is 1.62 MJ/(m³ K). In displacements as large as classical thermal motion's, the cubic forces are 29% of the harmonic ones. The strongest bonds set that figure, which says little of a loosely held atom. Over all the modes, most of which carry little heat, the phonons' widths are on average 37.2% of their frequencies, and would be 12.6% without four-phonon scattering. Four-phonon collisions make 52% of the scattering of those that carry the heat.", "Half of the heat is carried by phonons below 36 cm⁻¹, and nine tenths below 80, in a spectrum that reaches 1617 and whose widest gap runs from 642 to 1217. Half is carried by free paths of over 2.1 nm, in modes that hold 2.1% of the heat capacity. Half is carried by phonons that are faster than 1.4 km/s, and half by those that live longer than 1.3 ps. These medians follow whichever modes still carry the heat, so more scattering can raise them.", "By frequency, 25% of the heat is carried below 20 cm⁻¹, and from there, in steps of 10 cm⁻¹, the shares are 17, 13, 8, 9, 11, 8, 3 and 2%, with 4% above 100. By branch, counted from the lowest at each wavevector, the first 6 carry 15, 29, 18, 5, 16 and 8%, and the other 18 together 9%.", "These are the 8 modes with the largest shares of the heat on this mesh of 1,134 wavevectors, each with its number of equivalent wavevectors, its frequency, speed and lifetime, and their joint share: branch 2 at q = (1/9, 0, 1/7), ×8, 13 cm⁻¹, 1.5 km/s, 19 ps, 5.6%; branch 3 at q = (1/9, 0, 0), ×4, 17 cm⁻¹, 2.7 km/s, 6.3 ps, 3.3%; branch 2 at q = (1/9, 0, 0), ×4, 11 cm⁻¹, 1.7 km/s, 15 ps, 3.1%; branch 2 at q = (1/9, 1/9, 1/7), ×8, 18 cm⁻¹, 1.7 km/s, 7.7 ps, 2.5%; branch 3 at q = (1/9, 1/9, 0), ×4, 26 cm⁻¹, 3.0 km/s, 4.3 ps, 2.4%; branch 3 at q = (0, 0, 1/7), ×2, 20 cm⁻¹, 3.3 km/s, 4.7 ps, 1.8%; branch 1 at q = (1/9, 0, 1/7), ×8, 13 cm⁻¹, 1.6 km/s, 5.5 ps, 1.7%; branch 3 at q = (1/9, 0, 1/7), ×8, 24 cm⁻¹, 2.8 km/s, 1.6 ps, 1.5%. The modes nearest Γ also stand for the longer waves that the mesh misses, so their shares, and those of the lowest frequencies, depend on the mesh. The four-phonon rates are sampled at random, so the lifetime and share of a mode that is scattered mostly that way can be far off.", "It would be the same with one isotope of each element, and the same by relaxation times, which treat every collision as resisting the flow. Tunnelling between modes gives 58% of it, or 0.35 W/(m K), which is left out of the shares of the heat above. Our own correction for the longest sound waves, which phono3py's mesh samples poorly, gives 4% of the conductivity. In grains of 100 nm, whose walls scatter every phonon, it is 0.59 W/(m K), or 98% as much. Of the heat in those grains, tunnelling aside, half is carried below 39 cm⁻¹ and nine tenths below 82, and the lowest three branches carry 60%. With the bulk crystal's tunnelling, the conductivity within such a grain is 0.67 W/(m K) along a, 0.67 along b and 0.42 along c. Tunnelling isn't calculated again for the mean values with one isotope of each element and in grains, but is held at 0.35 W/(m K). No value is given without four-phonon scattering, since it came out over three times as high or unphysical, as can happen where a mode has almost no three-phonon decay on the mesh.", "By the fitted force constants, the lowest optical mode at Γ is 46 cm⁻¹, moving the atoms mostly perpendicular to c, with 82% of its kinetic energy on Cs and 18% on F; and the lowest mode of the waves that double the cell, at q = (1/2, 1/2, 0), is 27 cm⁻¹, moving the atoms mostly perpendicular to c, with 90% of its kinetic energy on Cs and 10% on F. Under 40 cm⁻¹ the fit can be off by tens of cm⁻¹, and can hide a weak instability.", "At 300 K its phonons are strongly damped. Heat then also shifts their frequencies, which is left out, and can change the value by a third or more. The widths and the four-phonon share may be too high, and the conductivity too low, since the crystal has stiff bonds, with phonons up to 1617 cm⁻¹, and where such bonds swing, as in a molecular ion, this method can overstate four-phonon scattering. Hydrogen's zero-point motion is large, and its effect on the force constants is left out. In our test, r²SCAN gave LiH 1.5 times its measured conductivity, and NaH 3 times a pressed pellet's.", "A separate calculation of its harmonic spectrum, by frozen waves, found no imaginary mode at its own wavevectors."]}, "run_times": {"this_property": ["Drawing of randomly displaced supercells: 1 s on 4 vCPUs (AMD EPYC).", "r²SCAN single point, 92 runs: from 7 s (24 atoms, 4 k-points) to 28 s (40 atoms, 9 k-points) on 4 vCPUs (AMD EPYC), summing to 24 min.", "r²SCAN single point, 2 runs (40 atoms, 12 k-points): 8 to 15 s each on 16 vCPUs (AMD EPYC).", "r²SCAN DFPT permittivity and Born charges with their ground state (8 atoms, 75 k-points, further k-points of its own for the field's response): 11 s on 4 vCPUs (AMD EPYC).", "phono3py and FourPhonon, phonon Boltzmann transport with three-phonon scattering and randomly sampled four-phonon processes, after a fit of force constants to given forces (8 atoms, 1,134 three-phonon q-points): 2.0 min on 16 vCPUs (AMD EPYC).", "Together these used 2.3 vCPU-hours."]}}